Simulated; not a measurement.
{"formula": "Bi4NiS7", "space_group": "C2/m", "property": "orbital make-up of the electronic states", "method": {"name": "r²SCAN, with Löwdin's projections of the states", "program": "our DFT code", "known_error": "In our tests on 61 crystals, our DFT code and VASP agreed within 0.05 eV on a centre and 1 point on a share nine times in ten, but another choice of orbitals often changes a share by 10 to 60% of itself, and typically moves a centre by 0.1 eV, or by 0.3 for an early metal's d and 0.7 for a metal's p."}, "notes": ["Our DFT code projects the states on free atoms' orbitals, made orthogonal by Löwdin's method, and our own script averages over energy, so counts and shares are approximate.", "A shell's centre is the mean energy of the middle 80% of its filled states, over all its element's atoms, and its marks are the means around their 10% and 90% points. Its count includes its share of the bonds, so a formally empty shell has one too.", "Energies are from the valence-band top, and states are counted down to −12 eV, or −17 for Bi 6s, Bi 6p and S 3p. A shell may have gaps between its marks, so its centre is a mean and needn't be a level. Weight in a distant band can pull a mark far out, and the centre too.", "The shares of the highest filled and the lowest empty state are means over any states that are degenerate with them. Those within 0.3 eV can differ, since a flatter band nearby can outweigh that state.", "The rest of the states lies in shells that aren't named, such as most elements' outer s, or in no orbital, as between the atoms. Most metals' empty p shells aren't projected on, so their neighbours' counts and shares take in part of that weight.", "These states are calculated without spin–orbit coupling, which would split Bi 6p.", "The remaining notes are on the crystal's structure and ground state.", "Without spin–orbit coupling, the gap in r²SCAN of a compound of Pb, Bi or Po can be far wider than the real one, as it is in PbTe and Bi₂Te₃.", "With spin–orbit coupling a gap in r²SCAN is usually too narrow, so it needn't be nearer the real one than the gap without.", "r²SCAN can choose the wrong magnetic order, or give one to a crystal that really has none."], "values": {"filled_shells": {"Bi 6s": {"electrons_per_atom": 1.9, "centre_eV": -10.2, "lower_mark_eV": -13.9, "upper_mark_eV": -3.4}, "Bi 6p": {"electrons_per_atom": 2.2, "centre_eV": null, "lower_mark_eV": null, "upper_mark_eV": -1.8}, "Ni 3d": {"electrons_per_atom": 8.4, "centre_eV": -2.42, "lower_mark_eV": -4.3, "upper_mark_eV": -1.1}, "S 3p": {"electrons_per_atom": 4.7, "centre_eV": -2.54, "lower_mark_eV": -5.2, "upper_mark_eV": -0.7}}, "shares_within_0.3_eV_of_the_valence_band_top_percent": {"S 3p": 76, "Bi 6s": 10, "Ni 3d": 8, "Bi 6p": 3, "the rest": 3}, "shares_within_0.3_eV_of_the_conduction_band_bottom_percent": {"Ni 3d": 65, "S 3p": 19, "Bi 6p": 11, "the rest": 5}, "shares_of_the_highest_filled_state_percent": {"S 3p": 76, "Ni 3d": 11, "Bi 6s": 10, "Bi 6p": 1, "the rest": 2}, "shares_of_the_lowest_empty_state_percent": {"Ni 3d": 69, "S 3p": 14, "Bi 6p": 12, "Bi 6s": 1, "the rest": 5}}, "structure": {"cell": {"a": 12.629, "b": 3.948, "c": 11.958, "beta": 104.12}, "sites": [["Bi", "4i", 0.12, 0, 0.4208], ["Bi", "4i", 0.3201, 0, 0.1583], ["Ni", "2a", 0, 0, 0], ["S", "2d", 0, 0.5, 0.5], ["S", "4i", 0.0289, 0, 0.8138], ["S", "4i", 0.2503, 0, 0.6388], ["S", "4i", 0.3594, 0, 0.9538]], "relaxed_in": "r²SCAN", "starting_structure": "a guess, made by putting other elements into another crystal's structure, and relaxing or resizing it with learned potentials"}, "ground_state": {"method": "r²SCAN", "program": "our DFT code", "energy_above_hull_meV_per_atom": 28, "magnetic_order": "antiferromagnetic"}, "notes_on_the_results": {"notes": ["Part of Bi 6p lies far down, among the s bands, which pull its lower mark down to −12.5 eV, and can pull its centre too, which comes out at −4.44 eV, so neither is given as a value."]}, "run_times": {"this_property": ["Our DFT code, r²SCAN single point with density of states (24 atoms, 63 k-points, 350-point k-mesh for the density of states, spin-polarised): 81 s on 16 vCPUs (AMD EPYC)."]}}